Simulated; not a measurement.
{"formula": "Mg6CuAg", "space_group": "I4/mmm", "property": "relaxed structure and formation energy", "method": {"name": "r²SCAN", "program": "dft", "known_error": "On alloys and other crystals with few anions or none in our tests, it missed measured formation enthalpies by 0.05 eV per atom and volumes by 1.5% on average. Its competing phases and elements may have used any of our builds. Put on one zero, their energies agreed within 0.13 meV per atom in nine of ten, but about one magnetic run in fifty ended in another state."}, "notes": ["A learned potential took the relaxation's first steps, and DFT finished it. No distortion of lower symmetry was looked for, except any that an order of spins or orbitals brings, so the crystal may be unstable against one.", "The hull is built from a list of measured and predicted phases of these elements, in the same method. Most of those were relaxed by a learned potential and then loosely by DFT, which in a few left the potential's cell as it was.", "In our tests the cohesive energies of 22 transition metals missed by 0.4 eV per atom on average, and a compound carries its elements' errors in proportion.", "The states at the Fermi level are averaged over about 0.1 eV.", "A label such as Mg1 counts that element's sites, in the structure's order.", "The formation energy is relative to hcp Mg, fcc Cu and fcc Ag.", "Our list of phases has no other structure of this formula, so none was compared."], "structure": {"cell": {"a": 4.647, "c": 14.428}, "sites": [["Mg", "4e", 0, 0, 0.2493], ["Mg", "8g", 0, 0.5, 0.1064], ["Cu", "2a", 0, 0, 0], ["Ag", "2b", 0, 0, 0.5]], "relaxed_in": "r²SCAN", "before_relaxation": {"source": "a calculated one from the Alexandria database", "space_group": "I4/mmm", "cell": {"a": 4.704, "c": 14.357}, "sites": [["Mg", "4e", 0, 0, 0.2492], ["Mg", "8g", 0, 0.5, 0.1073], ["Cu", "2a", 0, 0, 0], ["Ag", "2b", 0, 0, 0.5]]}}, "values": {"formation_energy_eV_per_atom": -0.056, "energy_above_hull_meV_per_atom": 48, "cohesive_energy_eV_per_atom": 2.18, "band_gap_eV": 0.0, "states_at_fermi_level_per_eV_per_atom": 0.29, "unenhanced_sommerfeld_coefficient_mJ_per_K2_per_mol_of_atoms": 0.68, "density_g_per_cm3": 3.38, "volume_Å3_per_atom": 19.47, "magnetic_order": "none", "dimensions_of_bonding": 3, "is_polar": false, "nearest_neighbours_Å": {"Mg–Ag": 2.78, "Mg–Cu": 2.78, "Mg–Mg": 3.07}, "neighbours": {"Mg1": "12 Mg (4 at 3.11, 4 at 3.12 and 4 at 3.29 Å)", "Mg2": "2 Cu at 2.78 Å, 2 Ag at 2.78 Å and 9 Mg at 3.07 to 3.29 Å", "Cu": "8 Mg at 2.78 Å [cube]", "Ag": "8 Mg at 2.78 Å [cube]"}, "shortest_distances_of_other_pairs_Å": {"Cu–Ag": 3.29}, "lowest_mixture_of_other_formulas": [{"formula": "Mg26Ag7", "space_group": "Fm-3", "share_of_atoms": 0.589, "formation_energy_eV_per_atom": -0.117, "structure_is_from": "the Materials Project"}, {"formula": "Mg2Cu", "space_group": "Fddd", "share_of_atoms": 0.375, "formation_energy_eV_per_atom": -0.095, "structure_is_from": "the Materials Project"}, {"formula": "Mg", "share_of_atoms": 0.036}], "energy_above_that_mixture_meV_per_atom": 48}, "notes_on_the_results": {"notes": ["No moments survive from a start with parallel spins."]}, "run_times": {"relaxation_and_ground_state": ["The learned potential PET-MAD, first guess at the structure, which DFT may not use (8 atoms): 11 s on 4 vCPUs (AMD EPYC).", "r²SCAN single point, 4 runs (8 atoms): from 7 s (243 k-points, light settings) to 11 s (576 k-points) on 4 vCPUs (AMD EPYC), summing to 35 s.", "r²SCAN relaxation (8 atoms, 243 k-points, 5 steps): 13 s on 4 vCPUs (AMD EPYC).", "r²SCAN relaxation (8 atoms, 576 k-points, 7 steps): 14 s on 16 vCPUs (AMD EPYC).", "r²SCAN single point with band energies (8 atoms, 288 k-points, bands at 153 k-points): 13 s on 4 vCPUs (AMD EPYC).", "Together these used 8.5 vCPU-minutes."]}}